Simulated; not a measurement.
{"formula": "CaIn2CrF6", "space_group": "Pmmn", "property": "infrared spectrum", "method": {"name": "r²SCAN+U (U = 1 eV on Cr), from the harmonic vibrations at Γ and the Born charges, with those charges from Berry phases, and with the electronic permittivity in HSE06", "program": "dft", "known_error": "In our tests of r²SCAN on 200 measured infrared and Raman lines of 41 crystals, half of the frequencies were within 1.6% and nine in ten within 7%, soft ones worst, but no intensity was compared with a measurement; none of those tests was on a magnet."}, "notes": ["By symmetry, the optical modes are 10Ag + 4B1g + 8B2g + 8B3g, seen in Raman spectra alone; 9B1u + 7B2u + 7B3u, seen in infrared spectra alone; and 4Au, seen in neither.", "Only a few kinds of bond are examined in naming a mode's motion, so it may also stretch others.", "The magnetic order has less symmetry than the atoms, and the modes are averaged over its domains, so any splitting that it causes is left out.", "The lines are at their harmonic, transverse frequencies, and a negative one is imaginary. Stability away from Γ wasn't calculated. Intensities are areas, averaged over directions and for a mole of the formula as it's written. A relative one has the largest as 100, and is null where symmetry forbids the line. Brackets give the direction of the field that is absorbed. Only the main shares of the kinetic energy are given.", "The remaining notes are on the crystal's structure and ground state.", "In our tests on five chlorides and bromides, the gap in r²SCAN with a U was up to 1.5 eV too narrow. We have tested no fluoride, whose gap may be several eV too narrow.", "r²SCAN+U can choose the wrong magnetic order, or give one to a crystal that really has none."], "caution": "Some of these results are doubtful; see the notes after them.", "structure": {"origin_choice": 2, "cell": {"a": 5.843, "b": 9.351, "c": 6.121}, "sites": [["Ca", "2a", 0.25, 0.25, 0.2471], ["In", "4e", 0.25, 0.0211, 0.7175], ["Cr", "2b", 0.25, 0.75, 0.2397], ["F", "4e", 0.25, 0.0153, 0.3362], ["F", "4f", 0.5007, 0.25, 0.5365], ["F", "4f", 0.5104, 0.25, 0.9848]], "relaxed_in": "r²SCAN+U (U = 1 eV on Cr)", "starting_structure": "a calculated one from the Alexandria database"}, "values": {"infrared_active_lines": 23, "strongest_line_cm-1": null, "as_calculated_for_the_unstable_structure": {"strongest_line_cm-1": 483, "its_intensity_km_per_mol": 414, "total_intensity_km_per_mol": 2949, "highest_polar_longitudinal_frequency_cm-1": 548, "lines": [{"frequency_cm-1": -79, "symmetry": "B1g", "relative_intensity": null, "raman_active": true, "kinetic_energy": "F 82%, In 18%"}, {"frequency_cm-1": -72, "symmetry": "B2g", "relative_intensity": null, "raman_active": true, "kinetic_energy": "F 69%, In 30%"}, {"frequency_cm-1": -42, "symmetry": "B3u (∥ a)", "relative_intensity": 59, "raman_active": false, "kinetic_energy": "F 66%, In 29%"}, {"frequency_cm-1": -41, "symmetry": "Au", "relative_intensity": null, "raman_active": false, "kinetic_energy": "In 65%, F 35%"}, {"frequency_cm-1": 19, "symmetry": "B2g", "relative_intensity": null, "raman_active": true, "kinetic_energy": "F 89%", "motion": "turns CrF₄ groups"}, {"frequency_cm-1": 33, "symmetry": "B3u (∥ a)", "relative_intensity": 19, "raman_active": false, "kinetic_energy": "F 92%", "motion": "turns CrF₄ groups"}, {"frequency_cm-1": 34, "symmetry": "B2u (∥ b)", "relative_intensity": 47, "raman_active": false, "kinetic_energy": "F 49%, In 42%"}, {"frequency_cm-1": 35, "symmetry": "B3g", "relative_intensity": null, "raman_active": true, "kinetic_energy": "In 74%, F 24%"}, {"frequency_cm-1": 48, "symmetry": "B2u (∥ b)", "relative_intensity": 3, "raman_active": false, "kinetic_energy": "In 84%"}, {"frequency_cm-1": 48, "symmetry": "Ag", "relative_intensity": null, "raman_active": true, "kinetic_energy": "In 84%"}, {"frequency_cm-1": 49, "symmetry": "B1g", "relative_intensity": null, "raman_active": true, "kinetic_energy": "In 56%, F 44%"}, {"frequency_cm-1": 49, "symmetry": "B3g", "relative_intensity": null, "raman_active": true, "kinetic_energy": "In 69%, F 30%"}, {"frequency_cm-1": 56, "symmetry": "Ag", "relative_intensity": null, "raman_active": true, "kinetic_energy": "In 45%, F 28%"}, {"frequency_cm-1": 66, "symmetry": "Au", "relative_intensity": null, "raman_active": false, "kinetic_energy": "F 66%, In 34%"}, {"frequency_cm-1": 69, "symmetry": "B2g", "relative_intensity": null, "raman_active": true, "kinetic_energy": "F 52%, Cr 25%, Ca 23%", "motion": "shifts CrF₄ groups"}, {"frequency_cm-1": 74, "symmetry": "B1u (∥ c)", "relative_intensity": 3, "raman_active": false, "kinetic_energy": "In 77%"}, {"frequency_cm-1": 75, "symmetry": "B2u (∥ b)", "relative_intensity": 7, "raman_active": false, "kinetic_energy": "F 88%", "motion": "turns CrF₄ groups"}, {"frequency_cm-1": 77, "symmetry": "B1g", "relative_intensity": null, "raman_active": true, "kinetic_energy": "F 81%, In 19%", "motion": "turns CrF₄ groups"}, {"frequency_cm-1": 79, "symmetry": "B3g", "relative_intensity": null, "raman_active": true, "kinetic_energy": "Cr 44%, F 42%", "motion": "shifts CrF₄ groups"}, {"frequency_cm-1": 86, "symmetry": "B2g", "relative_intensity": null, "raman_active": true, "kinetic_energy": "In 59%, F 39%"}, {"frequency_cm-1": 88, "symmetry": "B1u (∥ c)", "relative_intensity": 14, "raman_active": false, "kinetic_energy": "In 57%, F 30%"}, {"frequency_cm-1": 90, "symmetry": "Ag", "relative_intensity": null, "raman_active": true, "kinetic_energy": "In 56%, F 28%, Cr 15%"}, {"frequency_cm-1": 102, "symmetry": "B3u (∥ a)", "relative_intensity": 11, "raman_active": false, "kinetic_energy": "F 68%"}, {"frequency_cm-1": 104, "symmetry": "Au", "relative_intensity": null, "raman_active": false, "kinetic_energy": "F 99%"}, {"frequency_cm-1": 104, "symmetry": "B3g", "relative_intensity": null, "raman_active": true, "kinetic_energy": "F 58%, In 30%"}, {"frequency_cm-1": 143, "symmetry": "B3g", "relative_intensity": null, "raman_active": true, "kinetic_energy": "Ca 40%, F 35%, Cr 23%"}, {"frequency_cm-1": 152, "symmetry": "Au", "relative_intensity": null, "raman_active": false, "kinetic_energy": "F 100%", "motion": "bends CrF₄ groups"}, {"frequency_cm-1": 152, "symmetry": "B2u (∥ b)", "relative_intensity": 35, "raman_active": false, "kinetic_energy": "Cr 63%, F 33%", "motion": "bends CrF₄ groups"}, {"frequency_cm-1": 163, "symmetry": "B1g", "relative_intensity": null, "raman_active": true, "kinetic_energy": "F 94%", "motion": "bends CrF₄ groups"}, {"frequency_cm-1": 179, "symmetry": "B3u (∥ a)", "relative_intensity": 47, "raman_active": false, "kinetic_energy": "F 68%, Ca 27%", "motion": "bends CrF₄ groups"}, {"frequency_cm-1": 182, "symmetry": "Ag", "relative_intensity": null, "raman_active": true, "kinetic_energy": "F 97%", "motion": "bends CrF₄ groups"}, {"frequency_cm-1": 184, "symmetry": "B2u (∥ b)", "relative_intensity": 42, "raman_active": false, "kinetic_energy": "F 53%, Ca 33%"}, {"frequency_cm-1": 188, "symmetry": "B2g", "relative_intensity": null, "raman_active": true, "kinetic_energy": "F 70%, Ca 25%", "motion": "bends CrF₄ groups"}, {"frequency_cm-1": 190, "symmetry": "B3g", "relative_intensity": null, "raman_active": true, "kinetic_energy": "F 79%", "motion": "stretches In–F"}, {"frequency_cm-1": 191, "symmetry": "B1u (∥ c)", "relative_intensity": 95, "raman_active": false, "kinetic_energy": "F 69%, Ca 18%", "motion": "bends CrF₄ groups"}, {"frequency_cm-1": 194, "symmetry": "Ag", "relative_intensity": null, "raman_active": true, "kinetic_energy": "F 87%", "motion": "stretches In–F"}, {"frequency_cm-1": 198, "symmetry": "Ag", "relative_intensity": null, "raman_active": true, "kinetic_energy": "F 73%", "motion": "bends CrF₄ groups"}, {"frequency_cm-1": 201, "symmetry": "B1u (∥ c)", "relative_intensity": 20, "raman_active": false, "kinetic_energy": "F 90%", "motion": "stretches In–F"}, {"frequency_cm-1": 215, "symmetry": "B2u (∥ b)", "relative_intensity": 8, "raman_active": false, "kinetic_energy": "F 83%", "motion": "stretches In–F"}, {"frequency_cm-1": 247, "symmetry": "B3g", "relative_intensity": null, "raman_active": true, "kinetic_energy": "F 85%", "motion": "bends CrF₄ groups"}, {"frequency_cm-1": 250, "symmetry": "B1u (∥ c)", "relative_intensity": 20, "raman_active": false, "kinetic_energy": "F 96%", "motion": "bends CrF₄ groups"}, {"frequency_cm-1": 261, "symmetry": "Ag", "relative_intensity": null, "raman_active": true, "kinetic_energy": "F 85%"}, {"frequency_cm-1": 282, "symmetry": "B2g", "relative_intensity": null, "raman_active": true, "kinetic_energy": "Ca 47%, Cr 37%"}, {"frequency_cm-1": 283, "symmetry": "B3u (∥ a)", "relative_intensity": 5, "raman_active": false, "kinetic_energy": "Ca 49%, Cr 36%"}, {"frequency_cm-1": 293, "symmetry": "B1u (∥ c)", "relative_intensity": 1, "raman_active": false, "kinetic_energy": "F 53%, Ca 29%, Cr 16%"}, {"frequency_cm-1": 312, "symmetry": "B1u (∥ c)", "relative_intensity": 20, "raman_active": false, "kinetic_energy": "F 54%, Ca 34%"}, {"frequency_cm-1": 313, "symmetry": "Ag", "relative_intensity": null, "raman_active": true, "kinetic_energy": "Ca 52%, Cr 24%, F 23%"}, {"frequency_cm-1": 319, "symmetry": "B2u (∥ b)", "relative_intensity": 52, "raman_active": false, "kinetic_energy": "F 56%, Ca 43%"}, {"frequency_cm-1": 341, "symmetry": "B3g", "relative_intensity": null, "raman_active": true, "kinetic_energy": "Ca 49%, F 46%"}, {"frequency_cm-1": 398, "symmetry": "B2g", "relative_intensity": null, "raman_active": true, "kinetic_energy": "F 95%", "motion": "stretches Cr–F antisymmetrically"}, {"frequency_cm-1": 399, "symmetry": "B3u (∥ a)", "relative_intensity": 5, "raman_active": false, "kinetic_energy": "F 95%", "motion": "stretches Cr–F antisymmetrically"}, {"frequency_cm-1": 465, "symmetry": "B1u (∥ c)", "relative_intensity": 71, "raman_active": false, "kinetic_energy": "F 76%, Cr 23%", "motion": "stretches Cr–F antisymmetrically"}, {"frequency_cm-1": 467, "symmetry": "Ag", "relative_intensity": null, "raman_active": true, "kinetic_energy": "F 77%, Cr 22%", "motion": "stretches Cr–F antisymmetrically"}, {"frequency_cm-1": 483, "symmetry": "B2g", "relative_intensity": null, "raman_active": true, "kinetic_energy": "F 70%, Cr 27%", "motion": "stretches Cr–F antisymmetrically"}, {"frequency_cm-1": 483, "symmetry": "B3u (∥ a)", "relative_intensity": 100, "raman_active": false, "kinetic_energy": "F 70%, Cr 28%", "motion": "stretches Cr–F antisymmetrically"}, {"frequency_cm-1": 515, "symmetry": "Ag", "relative_intensity": null, "raman_active": true, "kinetic_energy": "F 92%", "motion": "stretches Cr–F"}, {"frequency_cm-1": 518, "symmetry": "B1u (∥ c)", "relative_intensity": 32, "raman_active": false, "kinetic_energy": "F 91%", "motion": "stretches Cr–F"}]}}, "ground_state": {"method": "r²SCAN+U", "program": "dft", "energy_above_hull_meV_per_atom": 123, "magnetic_order": "antiferromagnetic"}, "notes_on_the_results": {"notes": ["Those differ slightly, which adds to the error of any difference between the runs, and can by itself fail a check.", "The field's k-mesh was a little too coarse. So HSE06's response is corrected by half of the change that PBEsol+U shows from that mesh to a converged one, since HSE06's electronic permittivity changed by about that share in our tests. Uncorrected, the mean electronic permittivity is 3.12. In our tests HSE06's electronic permittivity was 5% below the measured one in MnO, and 7 to 25% below PBEsol+U's in four oxides.", "The second strongest line, at 191 cm⁻¹, is 95% as strong as the strongest, so a small error could make them change places. No line or strength counts as a value, since the structure is unstable.", "The Born charges, as means over directions and each element's atoms, are 2.68 for Ca, 1.87 for In, 2.21 for Cr and −1.44 for F. A line's dipole needn't follow from the mean Born charges, since their principal values run from 1.77 to 2.63 for Cr and from −1.86 to −1.18 for F.", "An imaginary frequency means that in r²SCAN+U the crystal would distort along that vibration. Moving the atoms along the vibration at 79i cm⁻¹ would lower the space group to P2/c."]}, "run_times": {"this_property": ["r²SCAN+U finite-difference Γ-point phonons with their ground state (40 atoms, 32 k-points, spin-polarised): 34 min on 16 vCPUs (Intel Xeon).", "r²SCAN+U single point with Berry-phase polarisation, 37 runs (40 atoms, 48 k-points, spin-polarised): 35 s to 3.5 min each on 16 vCPUs, summing to 75 min.", "HSE06 single point (40 atoms, 8 k-points, spin-polarised): 17 min on 16 vCPUs (Intel Xeon).", "HSE06 DFPT permittivity and Born charges with their ground state (40 atoms, 8 k-points, spin-polarised): 68 min on 32 vCPUs (Intel Xeon).", "PBEsol+U single point, 3 runs (40 atoms, spin-polarised): from 18 s (16 k-points) to 35 s (60 k-points) on 16 vCPUs (Intel Xeon), summing to 76 s.", "PBEsol+U search for the lowest filling of the orbitals (40 atoms, 4 k-points, spin-polarised, light settings): 29 s on 4 vCPUs (Intel Xeon).", "PBEsol+U single point with band energies, 3 runs (40 atoms, 60 k-points, spin-polarised): from 38 s (bands at 10 k-points) to 96 s (bands at 54 k-points) on 16 vCPUs (Intel Xeon), summing to 3.8 min.", "PBEsol+U DFPT permittivity and Born charges with their ground state (40 atoms, 8 k-points, spin-polarised): 8.9 min on 16 vCPUs (Intel Xeon).", "PBEsol+U DFPT permittivity and Born charges with their ground state (40 atoms, 32 k-points, further k-points of its own for the field's response, spin-polarised): 5.5 min on 16 vCPUs (Intel Xeon).", "Together these used 75 vCPU-hours."]}}